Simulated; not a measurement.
{"property": "core-level binding energies and their shifts (XPS)", "surface": "bare α-Al₂O₃(0001)", "species": "TiCl4 (titanium tetrachloride), adsorbed whole. Its Ti is bonded to 3 O of the surface; 3 of its Cl are each bonded to 1 Al of the surface.", "structure_from": "r²SCAN+rVV10 in our DFT code relaxed it, after a search with a learned potential. It's the lowest structure found in which the adsorbate stays whole, and its reactions, which may lead lower, weren't searched for. In that functional it lies at -3.48 eV from the clean slab and the free adsorbate.", "series": ["Core levels after adsorption of compounds of Ti on bare α-Al₂O₃(0001), changing the ligands", "Core levels after adsorption of the compounds MCl4 on bare α-Al₂O₃(0001), changing the central atom M", "Core levels after adsorption of TiCl4 on bare oxides, changing the oxide", "Core levels after adsorption of TiCl4 on bare Al₂O₃, changing its form and face", "Core levels after adsorption of TiCl4 on α-Al₂O₃(0001), changing how the surface is ended"], "slab": "The slab was cut from the bulk crystal, with 4 Al–O₃–Al layers, of which the lowest is held. Its back is bare and relaxed. Here its cell has 56 Al, 84 O, Ti and 4 Cl in all, on 1.37 nm², which makes 0.73 of the added species per nm².", "definition": "A binding energy is the energy that takes one electron out of that atom's core shell, with the other electrons relaxed and the nuclei held, as in the main line of an X-ray photoelectron spectrum (XPS). It counts from the clean face's vacuum level, with the substrate's own lines held where they are on the clean face, as spectra are aligned in practice. A measured spectrum counts from the sample's Fermi level, and so lies several eV lower, so it's the distances between the lines here, the substrate's included, that compare with one. A shift is this line less the other, so that a positive one is a higher binding energy. Its initial-state part is the change in the depth of the shell's Kohn–Sham level without a hole, and its final-state part is the rest, which is negative where the hole is better screened. Satellites, multiplets and vibrations are left out.", "method": "Plane-wave PAW DFT in VASP 6.6.1, in r²SCAN, HSE06 and PBEsol, all on that one structure, with a cutoff of 450 eV, real-space projectors, Gaussian smearing of 0.05 eV, the Γ point, and the Coulomb kernel cut off across the vacuum. The PAW files are Al_GW, O, Ti_sv and Cl_GW. Each energy is the difference of two self-consistent total energies, with and without the hole (ΔSCF). The hole is spherical and has no spin, and the rest of the core is frozen. The runs have no spin. The electron leaves the slab. Our own classical correction turns the thin slab, with a hole in every cell, into a thick solid with one hole. It treats the hole as a charge in a layered dielectric (after Komsa and Pasquarello, Phys. Rev. Lett. 110, 095505, 2013), whose permittivity is the slab's own answer to a field in r²SCAN. With a hole the bands' fillings are held, with few or no empty bands, so VASP's warnings of too few bands and of their order are expected. The energy is minimised until a step gains under 3 meV, or for at most 16 steps (twice, if those still gain over 30), in PBEsol from the ground state's orbitals, and then in each other functional from the last one's. That aims at the state which grows out of the ground state, though where the hole pulls an empty level down, electrons can drift into it. Charges are Bader's, from critic2, and count the hole's own. They're only a rough guide to a shift, since a hole makes its atom's basin swell, and the border between two atoms of one element moves easily. So a species' gain of Bader electrons overstates what the hole draws from the slab, most of all where its atom is bonded to the surface. A bond here is a distance within about 0.4 Å of the sum of two covalent radii.", "scale": "The calculation gives only differences, so each functional is made to match one measured line of each element, which no shift depends on: Ti 2p3/2 at 453.8 eV from the Fermi level in titanium (as given by the X-Ray Data Booklet), with HSE06 made to match r²SCAN on TiCl4 gas instead; Cl 2p3/2 at 207.39 eV in HCl gas (as given by Beach, 1985); O 1s at 539.9 eV in H2O gas (as given by Ozaki et al., 2016); Al 2p3/2 at 72.7 eV from the Fermi level in aluminium (as given by Preobrajenski et al., 2021), with HSE06 made to match r²SCAN on AlCl3 gas instead. ", "known_errors": "Our lab check was on OH, water and small molecules on oxides, half of them on TiO₂. r²SCAN missed 14 measured shifts between two lines of one element in one sample by 0.30 eV on average, or 11% of their mean size (HSE06 by 0.31 eV and PBEsol by 0.29 eV), and by 1.1 at most, and had the right sign in 14 of the 14 of 0.2 eV or more. It missed 4 distances between lines of unlike elements by 0.34 eV on average, or 0.16% (HSE06 by 0.26 eV and PBEsol by 0.53 eV), and by 0.5 at most. That met our own marks. It had no case like this one, with such a species on this sort of substrate, so these values' errors may be larger. A transition metal's own line in a compound is less sure: r²SCAN missed 6 measured shifts of Ti, Cr, Fe and Co between gases by 0.45 eV on average, or 18% (HSE06 by 0.30 eV). The scale of Ti and Al is set in a metallic crystal, and carries over to other materials less well. On such scales r²SCAN's binding energies of gases were off from measurements by -0.1 to +0.1 eV for Sn, -1.2 to -0.3 eV for Ti, -1.1 to -0.3 eV for Cr, +0.3 to +0.4 eV for Fe and +0.2 to +0.9 eV for Co (at most 0.3%), and no other element was tested. A distance between such a line and another element's has that error too, and shifts between like compounds should be surer. On the molecules by which we chose the PAW files, r²SCAN's shifts differed on average from those of all-electron PySCF, whose whole core relaxes, by 0.09 eV for Ti (3%; 3 molecules; 0.10 eV in the final-state part alone), 0.09 eV for Cl (3%; 7 molecules; 0.03 eV in the final-state part alone), 0.03 eV for O (2%; 8 molecules; 0.05 eV in the final-state part alone) and 0.15 eV for Al (6%; 6 molecules; 0.09 eV in the final-state part alone). In tests on a few insulators and semiconductors, a line moved by 0.03 eV on average and 0.16 at most with the holes twice as far apart, at the same coverage (21 holes, in PBEsol); by 0.03 eV on average and 0.10 at most with a thicker slab (9 holes, in PBEsol); by 0.01 eV on average and 0.08 at most with a finer k-mesh (15 holes, in PBEsol); by 0.03 eV on average and 0.13 at most with a cutoff of 600 eV and exact projectors (9 holes, in r²SCAN). Between our thin slabs of one compound, the distance of the substrate's own lines from each other varies by up to about 0.4 eV (0.7 in SrTiO₃). No shift of a surface species from a free molecule was checked against measurements, and such a one also has the error of the face's vacuum level. The lines are for this coverage, and include the field of the species in the other cells. In three PBEsol tests outside metals, a quarter of the coverage moved a line by 0.14 to 0.37 eV, or 14 to 27% of the species' change to the vacuum level. A line also depends on its structure: bonds 0.02 Å shorter moved one molecule's Hf 4f by 0.22 eV.", "doubts_on_the_structure": ["It counts as whole, but has 2 Ti–Cl bonds stretched by over 18%, and so has gone part of the way to a reaction."], "substrate": {"about": "Its own lines are of a hole on one atom near the clean slab's middle, which is only 3 Å under its outermost atoms, moved by their initial-state shifts to the mean of that element's atoms there.", "binding_energy_eV": {"Al 2p3/2": {"r²SCAN": 78.69, "HSE06": 78.57, "PBEsol": 78.47}, "O 1s": {"r²SCAN": 535.34, "HSE06": 535.24, "PBEsol": 535.46}}, "electronic_permittivity_in_the_slab's_middle_in_r²SCAN": 3.2, "change_of_the_vacuum_level_from_the_clean_face's_in_r²SCAN_eV": 0.55}, "lines": [{"line": "Ti 2p3/2", "atom": "Ti1", "which_is": "Ti in TiCl4, bonded to 4 Cl, and to 3 O of the surface", "atoms_like_it_with_itself": 1, "bond_lengths_ang": {"Cl": [2.28, 2.47, 2.57, 2.66], "surface O": [1.96, 1.96, 2.19]}, "height_over_the_clean_face's_outermost_heavy_atom_ang": 1.4, "rerun": "So r²SCAN and HSE06 were run again from r²SCAN's own ground state, which stops sooner, with less of that transfer, and those are the values here. Where a transfer is real, the first value may be the better one. PBEsol's correction for the images takes the new dipole too. At first r²SCAN gave 463.29 eV.", "doubt": "Its energy was slow to settle, probably as electrons drifted into a level that the hole pulls down. So every functional's value may include some or all of that transfer, and a measured line may be split, or lie higher. ", "binding_energy_eV": {"r²SCAN": 463.47, "HSE06": 463.72, "PBEsol": 462.98}, "shifts": [{"from": "free TiCl4's Ti bonded to 4 Cl", "eV": {"r²SCAN": -1.49, "HSE06": -1.23, "PBEsol": -1.57}, "initial-state_part_in_r²SCAN_eV": 0.31, "final-state_part_in_r²SCAN_eV": -1.8}], "in_r²SCAN": {"bader_charge_without_and_with_the_hole_e": [2.15, 1.85], "species'_gain_of_bader_electrons_with_the_hole": 0.7, "correction_for_the_hole's_images_already_included_eV": 2.25}}, {"line": "Cl 2p3/2", "atom": "Cl2", "which_is": "Cl in TiCl4, bonded to Ti, and to Al of the surface", "atoms_like_it_with_itself": 2, "bond_lengths_ang": {"Ti": [2.66], "surface Al": [2.21]}, "height_over_the_clean_face's_outermost_heavy_atom_ang": 2.4, "binding_energy_eV": {"r²SCAN": 204.17, "HSE06": 204.21, "PBEsol": 204.2}, "shifts": [{"from": "free TiCl4's Cl bonded to Ti", "eV": {"r²SCAN": -1.86, "HSE06": -1.86, "PBEsol": -1.83}, "initial-state_part_in_r²SCAN_eV": -1.06, "final-state_part_in_r²SCAN_eV": -0.8}], "in_r²SCAN": {"bader_charge_without_and_with_the_hole_e": [-0.72, 0.0], "species'_gain_of_bader_electrons_with_the_hole": 0.22, "range_of_the_like_atoms'_initial-state_shifts_from_this_one_eV": [0.0, 0.08], "correction_for_the_hole's_images_already_included_eV": 2.43}}, {"line": "Cl 2p3/2", "atom": "Cl3", "which_is": "Cl in TiCl4, bonded to Ti, and to Al of the surface", "atoms_like_it_with_itself": 1, "bond_lengths_ang": {"Ti": [2.47], "surface Al": [2.27]}, "height_over_the_clean_face's_outermost_heavy_atom_ang": 2.5, "binding_energy_eV": {"r²SCAN": 204.83, "HSE06": 204.89, "PBEsol": 204.82}, "shifts": [{"from": "free TiCl4's Cl bonded to Ti", "eV": {"r²SCAN": -1.2, "HSE06": -1.17, "PBEsol": -1.21}, "initial-state_part_in_r²SCAN_eV": -0.41, "final-state_part_in_r²SCAN_eV": -0.79}], "in_r²SCAN": {"bader_charge_without_and_with_the_hole_e": [-0.7, 0.02], "species'_gain_of_bader_electrons_with_the_hole": 0.23, "correction_for_the_hole's_images_already_included_eV": 2.43}}, {"line": "Cl 2p3/2", "atom": "Cl4", "which_is": "Cl in TiCl4, bonded to Ti", "atoms_like_it_with_itself": 1, "bond_lengths_ang": {"Ti": [2.28]}, "height_over_the_clean_face's_outermost_heavy_atom_ang": 2.5, "binding_energy_eV": {"r²SCAN": 203.36, "HSE06": 203.42, "PBEsol": 203.41}, "shifts": [{"from": "free TiCl4's Cl bonded to Ti", "eV": {"r²SCAN": -2.66, "HSE06": -2.64, "PBEsol": -2.62}, "initial-state_part_in_r²SCAN_eV": -1.35, "final-state_part_in_r²SCAN_eV": -1.31}], "in_r²SCAN": {"bader_charge_without_and_with_the_hole_e": [-0.51, 0.06], "species'_gain_of_bader_electrons_with_the_hole": 0.29, "correction_for_the_hole's_images_already_included_eV": 2.42}}, {"line": "O 1s", "atom": "O5", "which_is": "surface O bonded to 3 Al, and to Ti of the species", "atoms_like_it_with_itself": 1, "bond_lengths_ang": {"Al": [1.79, 1.89, 1.98], "species Ti": [2.19]}, "height_over_the_clean_face's_outermost_heavy_atom_ang": -0.1, "binding_energy_eV": {"r²SCAN": 536.04, "HSE06": 536.02, "PBEsol": 536.13}, "shifts": [{"from": "the substrate's own line", "eV": {"r²SCAN": 0.71, "HSE06": 0.79, "PBEsol": 0.67}, "initial-state_part_in_r²SCAN_eV": 0.92, "final-state_part_in_r²SCAN_eV": -0.21}], "in_r²SCAN": {"bader_charge_without_and_with_the_hole_e": [-1.57, -0.94], "correction_for_the_hole's_images_already_included_eV": 2.24}}, {"line": "O 1s", "atom": "O6", "which_is": "surface O bonded to 3 Al, and to Ti of the species", "atoms_like_it_with_itself": 2, "bond_lengths_ang": {"Al": [1.82, 1.91, 2.07], "species Ti": [1.96]}, "height_over_the_clean_face's_outermost_heavy_atom_ang": -0.1, "binding_energy_eV": {"r²SCAN": 536.4, "HSE06": 536.39, "PBEsol": 536.46}, "shifts": [{"from": "the substrate's own line", "eV": {"r²SCAN": 1.06, "HSE06": 1.15, "PBEsol": 1.0}, "initial-state_part_in_r²SCAN_eV": 1.42, "final-state_part_in_r²SCAN_eV": -0.36}], "in_r²SCAN": {"bader_charge_without_and_with_the_hole_e": [-1.5, -0.92], "range_of_the_like_atoms'_initial-state_shifts_from_this_one_eV": [0.0, 0.1], "correction_for_the_hole's_images_already_included_eV": 2.26}}, {"line": "Al 2p3/2", "atom": "Al7", "which_is": "surface Al bonded to 3 O, and to Cl of the species", "atoms_like_it_with_itself": 3, "bond_lengths_ang": {"O": [1.7, 1.7, 1.82], "species Cl": [2.24]}, "height_over_the_clean_face's_outermost_heavy_atom_ang": 0.4, "binding_energy_eV": {"r²SCAN": 79.06, "HSE06": 79.02, "PBEsol": 78.89}, "shifts": [{"from": "the substrate's own line", "eV": {"r²SCAN": 0.36, "HSE06": 0.45, "PBEsol": 0.41}, "initial-state_part_in_r²SCAN_eV": 0.18, "final-state_part_in_r²SCAN_eV": 0.18}], "in_r²SCAN": {"bader_charge_without_and_with_the_hole_e": [2.46, 2.87], "correction_for_the_hole's_images_already_included_eV": 2.26}}], "agreement_of_the_functionals": {"shifts_whose_sign_they_agree_on": 7, "shifts_whose_sign_they_disagree_on": 0, "their_mean_span": "0.11 eV, or 9% of the shifts' mean size"}, "clean_face's_top_atoms'_binding_energies_in_r²SCAN_eV": ["Al bonded to 3 O, 0.0 Å deep: 79.04", "O bonded to 3 Al, 0.1 Å deep: 535.48", "Al bonded to 6 O, 1.0 Å deep: 78.19", "Al bonded to 6 O, 1.3 Å deep: 78.65"], "structure": {"about": "In Å, with z along the outward normal. The atoms with lines are numbered, and the rest of the species and the slab's nearest atoms follow.", "cell_ang": [[12.576, 0.0, 0.0], [-6.288, 10.891, 0.0], [0.0, 0.0, 20.0]], "atoms": ["Ti1 0.00 0.00 0.00", "Cl2 2.38 -0.51 1.08", "Cl3 -0.60 -2.11 1.13", "Cl4 0.56 1.86 1.19", "O5 -1.23 -1.07 -1.46", "O6 -0.45 1.26 -1.44", "Al7 -2.09 1.89 -0.96", "Cl -2.23 0.81 1.00", "O -2.22 3.51 -1.48", "O -3.22 0.85 -1.67", "Al -1.03 -2.79 -0.99", "Al -2.83 -0.70 -2.40", "Al 0.78 2.39 -2.36", "O 1.19 -0.61 -1.43", "Al -0.17 -0.19 -2.89", "Al 2.70 0.33 -0.95", "O -1.72 0.25 -3.70", "O 1.02 0.95 -3.65", "O -0.64 2.85 -3.61", "O -2.53 -2.14 -3.62", "O 0.27 -1.77 -3.67", "O 0.36 3.89 -1.48", "O -3.93 -1.80 -1.49", "O 2.28 1.90 -1.52", "O 0.50 -3.32 -1.55", "O -2.30 -3.82 -1.48", "O -4.85 2.85 -1.51", "Al -3.73 3.96 -2.37", "Al -4.63 1.37 -2.70", "O -3.47 2.54 -3.69", "O 4.16 -0.27 -1.55", "Al -1.05 4.45 -2.61"]}, "run_times": ["the ground state of a slab in VASP, in PBEsol and then r²SCAN and then HSE06, with its answer to a field (145 atoms): 1,496 s on 16 vCPUs (AMD EPYC).", "a core hole of a slab in VASP, in PBEsol and then r²SCAN and then HSE06, 7 runs (145 atoms): 1,069 to 1,512 s each on 16 vCPUs (AMD EPYC, Intel Xeon).", "a core hole of a slab in VASP, in r²SCAN and then HSE06 (145 atoms): 1,810 s on 16 vCPUs (Intel Xeon)."]}